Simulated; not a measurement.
{"formula": "Cu9Ti2O6(B2O5)2(BO3)2", "space_group": "P-1", "property": "electric field gradients and quadrupole couplings", "method": {"name": "r²SCAN+U (U = 3 eV on Cu and 1.4 eV on Ti)", "program": "dft", "known_error": "In our tests on 74 crystals, none a known magnet or with a U, 83 quadrupole couplings lay typically 10% from the measured ones, but small ones can be far off, and in four salts with nearly degenerate d orbitals Fe's Mössbauer splittings were mostly 1.6 to 3 times too large."}, "notes": ["The gradients are for atoms at rest. Vzz is the tensor's principal value of largest size. A coupling is the size of eQVzz/h, for the isotope's tabulated quadrupole moment Q (Stone, IAEA, INDC(NDS)-0833, 2021). A site's number counts its element's sites in the structure's order.", "The gradients are those of the magnetic state, whose order, uneven filling of the orbitals or slight distortion can give a site a gradient or an asymmetry that the structure's symmetry forbids. Where it makes a site's atoms differ, the largest is given. An NQR line leaves out the hyperfine field of that order, which would split it.", "The remaining notes are on the crystal's structure and ground state.", "In our tests on ten oxides and oxychlorides of divalent Cu, the gap in r²SCAN with a U missed measured ones by 0.4 eV on average, and was from 1.0 too narrow to 0.4 too wide.", "r²SCAN+U can choose the wrong magnetic order, or give one to a crystal that really has none."], "caution": "Some of these results are doubtful; see the notes after them.", "values": {"sites": {"Cu1": {"Vzz_1e21_V_per_m2": -13.0, "asymmetry": 0.03, "Vzz_axis": "at 89° to its shortest bond (to O)", "isotope": "63Cu", "quadrupole_coupling_size_MHz": 69.2, "highest_NQR_line_MHz": 34.6}, "Cu2": {"Vzz_1e21_V_per_m2": -16.0, "asymmetry": 0.29, "Vzz_axis": "at 87° to its shortest bond (to O)", "isotope": "63Cu", "quadrupole_coupling_size_MHz": 85.1, "highest_NQR_line_MHz": 43.1}, "Cu3": {"Vzz_1e21_V_per_m2": -13.7, "asymmetry": 0.28, "Vzz_axis": "at 85° to its shortest bond (to O)", "isotope": "63Cu", "quadrupole_coupling_size_MHz": 72.9, "highest_NQR_line_MHz": 36.9}, "Cu4": {"Vzz_1e21_V_per_m2": -9.7, "asymmetry": 0.15, "Vzz_axis": "at 84° to its shortest bond (to O)", "isotope": "63Cu", "quadrupole_coupling_size_MHz": 51.6, "highest_NQR_line_MHz": 25.9}, "Cu5": {"Vzz_1e21_V_per_m2": -9.73, "asymmetry": 0.24, "Vzz_axis": "at 87° to its shortest bond (to O)", "isotope": "63Cu", "quadrupole_coupling_size_MHz": 51.8, "highest_NQR_line_MHz": 26.1}, "Cu6": {"Vzz_1e21_V_per_m2": -10.2, "asymmetry": 0.27, "Vzz_axis": "at 87° to its shortest bond (to O)", "isotope": "63Cu", "quadrupole_coupling_size_MHz": 54.4, "highest_NQR_line_MHz": 27.5}, "Cu7": {"Vzz_1e21_V_per_m2": -10.5, "asymmetry": 0.31, "Vzz_axis": "at 89° to its shortest bond (to O)", "isotope": "63Cu", "quadrupole_coupling_size_MHz": 55.9, "highest_NQR_line_MHz": 28.4}, "Cu8": {"Vzz_1e21_V_per_m2": -14.3, "asymmetry": 0.07, "Vzz_axis": "at 87° to its shortest bond (to O)", "isotope": "63Cu", "quadrupole_coupling_size_MHz": 76.2, "highest_NQR_line_MHz": 38.1}, "Cu9": {"Vzz_1e21_V_per_m2": -11.4, "asymmetry": 0.12, "Vzz_axis": "at 83° to its shortest bond (to O)", "isotope": "63Cu", "quadrupole_coupling_size_MHz": 60.8, "highest_NQR_line_MHz": 30.4}, "Ti1": {"Vzz_1e21_V_per_m2": -4.06, "asymmetry": 0.8, "isotope": "49Ti", "quadrupole_coupling_size_MHz": 24.2, "highest_NQR_line_MHz": 4.83}, "Ti2": {"Vzz_1e21_V_per_m2": 2.92, "asymmetry": 0.97, "isotope": "49Ti", "quadrupole_coupling_size_MHz": 17.4, "highest_NQR_line_MHz": 3.36}, "B1": {"Vzz_1e21_V_per_m2": 2.61, "asymmetry": 0.22, "isotope": "11B", "quadrupole_coupling_size_MHz": 2.56, "highest_NQR_line_MHz": 1.29}, "B2": {"Vzz_1e21_V_per_m2": 2.51, "asymmetry": 0.09, "isotope": "11B", "quadrupole_coupling_size_MHz": 2.46, "highest_NQR_line_MHz": 1.23}, "B3": {"Vzz_1e21_V_per_m2": 2.56, "asymmetry": 0.22, "isotope": "11B", "quadrupole_coupling_size_MHz": 2.51, "highest_NQR_line_MHz": 1.27}, "B4": {"Vzz_1e21_V_per_m2": 2.42, "asymmetry": 0.46, "isotope": "11B", "quadrupole_coupling_size_MHz": 2.37, "highest_NQR_line_MHz": 1.23}, "B5": {"Vzz_1e21_V_per_m2": 2.55, "asymmetry": 0.15, "isotope": "11B", "quadrupole_coupling_size_MHz": 2.5, "highest_NQR_line_MHz": 1.26}, "B6": {"Vzz_1e21_V_per_m2": 2.47, "asymmetry": 0.42, "isotope": "11B", "quadrupole_coupling_size_MHz": 2.42, "highest_NQR_line_MHz": 1.25}, "O1": {"Vzz_1e21_V_per_m2": -6.17, "asymmetry": 0.7, "isotope": "17O", "quadrupole_coupling_size_MHz": 3.82, "highest_NQR_line_MHz": 1.06}, "O2": {"Vzz_1e21_V_per_m2": -5.24, "asymmetry": 0.55, "isotope": "17O", "quadrupole_coupling_size_MHz": 3.25, "highest_NQR_line_MHz": 0.925}, "O3": {"Vzz_1e21_V_per_m2": 4.38, "asymmetry": 0.92, "isotope": "17O", "quadrupole_coupling_size_MHz": 2.71, "highest_NQR_line_MHz": 0.726}, "O4": {"Vzz_1e21_V_per_m2": 4.64, "asymmetry": 0.64, "isotope": "17O", "quadrupole_coupling_size_MHz": 2.87, "highest_NQR_line_MHz": 0.807}, "O5": {"Vzz_1e21_V_per_m2": 5.5, "asymmetry": 0.55, "isotope": "17O", "quadrupole_coupling_size_MHz": 3.4, "highest_NQR_line_MHz": 0.97}, "O6": {"Vzz_1e21_V_per_m2": 8.86, "asymmetry": 0.73, "isotope": "17O", "quadrupole_coupling_size_MHz": 5.49, "highest_NQR_line_MHz": 1.52}, "O7": {"Vzz_1e21_V_per_m2": -2.66, "asymmetry": 0.22, "isotope": "17O", "quadrupole_coupling_size_MHz": 1.65, "highest_NQR_line_MHz": 0.49}, "O8": {"Vzz_1e21_V_per_m2": -5.0, "asymmetry": 0.8, "isotope": "17O", "quadrupole_coupling_size_MHz": 3.1, "highest_NQR_line_MHz": 0.846}, "O9": {"Vzz_1e21_V_per_m2": -5.35, "asymmetry": 0.69, "isotope": "17O", "quadrupole_coupling_size_MHz": 3.31, "highest_NQR_line_MHz": 0.922}, "O10": {"Vzz_1e21_V_per_m2": -4.8, "asymmetry": 0.95, "isotope": "17O", "quadrupole_coupling_size_MHz": 2.97, "highest_NQR_line_MHz": 0.793}, "O11": {"Vzz_1e21_V_per_m2": 4.87, "asymmetry": 0.67, "isotope": "17O", "quadrupole_coupling_size_MHz": 3.02, "highest_NQR_line_MHz": 0.842}, "O12": {"Vzz_1e21_V_per_m2": 4.77, "asymmetry": 0.56, "isotope": "17O", "quadrupole_coupling_size_MHz": 2.95, "highest_NQR_line_MHz": 0.84}, "O13": {"Vzz_1e21_V_per_m2": 4.96, "asymmetry": 0.58, "isotope": "17O", "quadrupole_coupling_size_MHz": 3.07, "highest_NQR_line_MHz": 0.871}, "O14": {"Vzz_1e21_V_per_m2": -4.4, "asymmetry": 0.95, "isotope": "17O", "quadrupole_coupling_size_MHz": 2.72, "highest_NQR_line_MHz": 0.726}, "O15": {"Vzz_1e21_V_per_m2": -4.42, "asymmetry": 0.42, "isotope": "17O", "quadrupole_coupling_size_MHz": 2.73, "highest_NQR_line_MHz": 0.794}, "O16": {"Vzz_1e21_V_per_m2": 2.08, "asymmetry": 0.7, "isotope": "17O", "quadrupole_coupling_size_MHz": 1.29, "highest_NQR_line_MHz": 0.358}, "O17": {"Vzz_1e21_V_per_m2": 4.05, "asymmetry": 0.81, "isotope": "17O", "quadrupole_coupling_size_MHz": 2.51, "highest_NQR_line_MHz": 0.684}, "O18": {"Vzz_1e21_V_per_m2": -4.12, "asymmetry": 0.83, "isotope": "17O", "quadrupole_coupling_size_MHz": 2.55, "highest_NQR_line_MHz": 0.694}, "O19": {"Vzz_1e21_V_per_m2": 4.56, "asymmetry": 0.81, "isotope": "17O", "quadrupole_coupling_size_MHz": 2.82, "highest_NQR_line_MHz": 0.77}, "O20": {"Vzz_1e21_V_per_m2": 4.59, "asymmetry": 0.81, "isotope": "17O", "quadrupole_coupling_size_MHz": 2.84, "highest_NQR_line_MHz": 0.775}, "O21": {"Vzz_1e21_V_per_m2": -6.42, "asymmetry": 0.62, "isotope": "17O", "quadrupole_coupling_size_MHz": 3.97, "highest_NQR_line_MHz": 1.12}, "O22": {"Vzz_1e21_V_per_m2": 8.34, "asymmetry": 0.13, "isotope": "17O", "quadrupole_coupling_size_MHz": 5.16, "highest_NQR_line_MHz": 1.54}}}, "structure": {"cell": {"a": 7.275, "b": 10.653, "c": 11.453, "alpha": 104.33, "beta": 96.48, "gamma": 90.75}, "sites": [["Cu", "2i", 0.0527, 0.2891, 0.3101], ["Cu", "2i", 0.0822, 0.2636, 0.8658], ["Cu", "2i", 0.1346, 0.9965, 0.389], ["Cu", "2i", 0.1847, 0.8583, 0.9803], ["Cu", "2i", 0.2372, 0.5036, 0.5152], ["Cu", "2i", 0.3357, 0.129, 0.0071], ["Cu", "2i", 0.3835, 0.0014, 0.612], ["Cu", "2i", 0.3722, 0.7343, 0.2068], ["Cu", "2i", 0.4261, 0.7189, 0.7127], ["Ti", "2i", 0.1182, 0.5868, 0.9296], ["Ti", "2i", 0.3863, 0.3978, 0.0473], ["B", "2i", 0.0372, 0.5751, 0.3147], ["B", "2i", 0.0599, 0.9942, 0.7909], ["B", "2i", 0.183, 0.7616, 0.4824], ["B", "2i", 0.3287, 0.244, 0.5337], ["B", "2i", 0.4274, 0.0046, 0.2069], ["B", "2i", 0.492, 0.4352, 0.6973], ["O", "2i", 0.0545, 0.1066, 0.2807], ["O", "2i", 0.0529, 0.1008, 0.7424], ["O", "2i", 0.069, 0.477, 0.3705], ["O", "2i", 0.0712, 0.4413, 0.7916], ["O", "2i", 0.0961, 0.7121, 0.8436], ["O", "2i", 0.1083, 0.6993, 0.3663], ["O", "2i", 0.1207, 0.4178, 0.0169], ["O", "2i", 0.1598, 0.9955, 0.8986], ["O", "2i", 0.1708, 0.7373, 0.0815], ["O", "2i", 0.1908, 0.8932, 0.5066], ["O", "2i", 0.2341, 0.3163, 0.467], ["O", "2i", 0.2419, 0.6926, 0.5645], ["O", "2i", 0.3192, 0.1126, 0.5048], ["O", "2i", 0.3492, 0.993, 0.092], ["O", "2i", 0.3514, 0.2542, 0.9089], ["O", "2i", 0.3673, 0.5501, 0.9566], ["O", "2i", 0.3826, 0.5505, 0.2024], ["O", "2i", 0.4042, 0.9136, 0.2728], ["O", "2i", 0.4198, 0.2786, 0.1407], ["O", "2i", 0.4172, 0.5314, 0.6539], ["O", "2i", 0.4492, 0.8983, 0.7269], ["O", "2i", 0.449, 0.3041, 0.6392]], "relaxed_in": "r²SCAN+U (U = 3 eV on Cu and 1.4 eV on Ti)", "starting_structure": "a measured one from the Crystallography Open Database"}, "ground_state": {"method": "r²SCAN+U", "program": "dft", "energy_above_hull_meV_per_atom": 37, "magnetic_order": "antiferromagnetic"}, "notes_on_the_results": {"notes": ["By Löwdin's projections, Cu2's d orbitals hold 9.29 electrons, and dxy + dx²−y² − (dxz + dyz)/2 − dz² is −0.63, with z along the axis of Vzz; Cu3's d orbitals hold 9.27 electrons, and dxy + dx²−y² − (dxz + dyz)/2 − dz² is −0.65, with z along the axis of Vzz; Cu8's d orbitals hold 9.26 electrons, and dxy + dx²−y² − (dxz + dyz)/2 − dz² is −0.65, with z along the axis of Vzz. These counts move charge from anions to cations, so they compare only between sites with like neighbours, and to about 0.03 electron. A positive imbalance makes Vzz more positive, but uneven p orbitals, which aren't counted, often outweigh it.", "Where the asymmetry is near 1, Vzz's sign and axis say little.", "The remaining notes are on the crystal's structure and ground state.", "The electrons with a U may settle in several states, and this is the lowest that a search found in this cell."]}, "run_times": {"this_property": ["r²SCAN+U single point with electric field gradients (156 atoms, 32 k-points, spin-polarised): 17 min on 32 vCPUs (Intel Xeon).", "r²SCAN+U single point (156 atoms, 32 k-points, spin-polarised): 23 min on 32 vCPUs (Intel Xeon).", "Together these used 21 vCPU-hours."]}}